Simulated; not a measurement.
{"formula": "ZrPdAl", "space_group": "P6_3/mmc", "property": "optical response and colour of a metal", "method": {"name": "r²SCAN", "program": "dft", "known_error": "In our tests on 21 metals, its reflectance near 633 nm missed the measured one by 4 percentage points in the median, but by 19 to 28 in copper, TiN and AuAl₂, and in an earlier test by 38 in VN."}, "notes": ["The spectrum is that of independent particles, without local fields or spin–orbit coupling. The free electrons' damping isn't calculated, but taken as 0.1 eV. The transitions between bands are smeared by 0.1 eV, and their lifetimes, which would smooth peaks and dips, are left out.", "A reflectance is a flat surface's at normal incidence, and the colour is that of its mirror reflection in daylight. They and ε are means over polarisations. The film is free-standing and has that mean ε, and the sunlight is AM1.5G. The sphere is far smaller than the wavelength, and a value for a range is a mean over photon energy.", "The lowest plasmon is taken as the first energy at which ε₁ rises through zero with an ε₂ under 2, or under 5 if that zero is sharp. The strongest peak of energy loss can lie far higher. Over 8 eV ε₁ often grazes zero, so the plasmon can be many eV wide, and another zero could have counted. Its energy hasn't been tested against measurement."], "caution": "The crystal's structure or ground state is in some doubt; see the notes after the results.", "values": {"unscreened_plasma_energy_of_free_electrons_eV": 4.94, "least_unscreened_plasma_energy_over_polarisations_eV": 3.0, "polarisation_of_plasmon_and_onset": "along c", "lowest_plasmon_eV": 15.65, "interband_onset_eV": null, "reflectance_percent": {"450 nm": 55, "550 nm": 54, "633 nm": 58, "650 nm": 59}, "permittivity_at_633_nm": {"ε1": -4.9, "ε2": 20}, "interband_ε2": {"0.5 eV": 58, "0.75 eV": 33, "1 eV": 31, "1.25 eV": 36, "1.5 eV": 27, "2 eV": 19, "3 eV": 11, "5 eV": 8.4}, "plasmonic_quality_−ε1/ε2_at_633_nm": 0.25, "colour_CIELAB": {"L*": 79, "a*": 2, "b*": 0, "C*": 2}, "sunlight_absorbed_by_an_opaque_piece_percent": 40, "daylight_through_a_10_nm_film_percent": 25, "width_of_hyperbolic_range_eV": 0.0, "absorption_of_a_small_sphere_in_water_um2_per_um3": {"400 to 700 nm": 15, "700 to 1350 nm": 4.3}, "mean_interband_ε2_from_800_to_2500_nm": 35}, "structure": {"cell": {"a": 4.573, "c": 5.694}, "sites": [["Zr", "2a", 0, 0, 0], ["Pd", "2c", "1/3", "2/3", 0.25], ["Al", "2d", "1/3", "2/3", 0.75]], "relaxed_in": "r²SCAN", "starting_structure": "a calculated one from the Alexandria database"}, "ground_state": {"method": "r²SCAN", "program": "dft", "energy_above_hull_meV_per_atom": 57, "magnetic_order": "none"}, "notes_on_the_results": {"notes": ["The free electrons' plasma energy is 4.94 eV (3.0 across c and 7.4 along c). The plasmon is given for light polarised along c, where the crystal conducts best. That polarisation's ε₁ first rises through zero at 4.60 eV, but with an ε₂ of 5.9 that is too damped to count as a plasmon. The lowest zero that is sharp, or has little loss, is the plasmon at 15.65 eV.", "Up to 8 eV, the mean ε₂ of the transitions between bands has local peaks of 39 at 1.2 eV and 11 at 4.6 eV. For light polarised along c, the ε₂ of the transitions between bands is already over 1 at 0.3 eV, the lowest energy that is looked at, so no onset is given. A clear window, in which it stays under 1 just above the plasmon, is looked for only where the plasmon lies under 5 eV.", "At 633 nm, by axis, ε is −0.28 + 18i across c and −14 + 23i along c. Depending on the polarisation, it reflects 52% across c and 69% along c, a contrast of 17 points.", "Between 0.5 and 5 eV, a small sphere of it in water absorbs with its most prominent peak at 4.04 eV, where its cross-section for each volume is 50 μm² per μm³ and ε is −2.9 + 5.7i for the polarisation that absorbs most. The sphere's plasmon needs ε₁ near −3.5 and a small ε₂.", "From 2.89 eV to 4.59 eV, ε₁ is negative for one polarisation and positive for another, and that is the widest of several such stretches. But to count as hyperbolic it has to be larger in size than ε₂ in both, and no such range is 0.05 eV wide. Within that stretch it comes nearest at 4.36 eV, where ε is 2.8 + 10i across c and −1.6 + 5.6i along c.", "The remaining notes are on the crystal's structure and ground state.", "The crystal lies 57 meV per atom above another structure of this formula, one built by analogy with a form of ZrPtAl, in space group P-62c."]}, "run_times": {"this_property": ["r²SCAN single point with independent-particle optics (6 atoms, 800 k-points, 87 bands, k·p interpolation between the k-points): 41 s on 4 vCPUs (AMD EPYC)."]}}